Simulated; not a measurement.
{"conductor": "Ta2N (anti-CdI2 type)", "space_group": "P-3m1 (164)", "shape": "a free-standing (01-11) film with both faces ending in Ta that, as cut, lies 0.18 Å above the next layer, of N", "atoms_in_the_bare_cut's_repeat": "Ta4N2", "nominal_thickness_nm_at_r²SCAN's_lattice": 0.47, "series": ["The (01-11) films of Ta2N (anti-CdI2 type) with both faces ending in Ta that, as cut, lies 0.18 Å above the next layer, of N"], "about": "The ballistic conductance counts the channels that are open along the current, with the atoms at rest. It's the most that this perfect periodic structure could pass, with ideal contacts, and isn't a resistivity: a real line conducts far less once it's longer than a mean free path, and roughness can scatter its surface's states most.", "method": "Plane-wave PAW DFT in VASP, in r²SCAN, PBEsol, RPBE and PBEsol+SOC, at 450 eV, with the datasets N and Ta_pv, about 15 Å of vacuum and no dipole correction. The structure is r²SCAN's, and in PBEsol and RPBE it's scaled evenly to that method's own bulk volume, without being relaxed again. PBEsol+SOC adds spin–orbit coupling to PBEsol's converged potential, without further self-consistency. The self-consistent run, which gives the work function, has a Gaussian smearing of 0.06 eV, and k-points that span 60 Å or more. In its fixed potential we took the bands and their slopes at 459 k-points in r²SCAN, on a mesh that is 2 times as fine near the Fermi level. Our own script then continued each level linearly across its cell of that mesh, found the chemical potential at 300 K, and averaged the number of open channels over the electrons' energies. The bulk's values are calculated likewise, along the same direction. The nominal thickness is that of a layer that holds the conductor's atoms at the bulk's mean volume for an atom. The excess energy is at 0 K, over as much of the bulk crystal as its atoms make. 1 fΩ m² is 10⁻¹⁵ Ω m², and one quantum is 77.5 µS.", "structure_found_by": "It's a flat cut through the crystal. It keeps r²SCAN's bulk lattice along its plane, in the shortest repeat. PBEsol relaxed all its atoms, both as cut and from a shaken start with no symmetry. The shaken one ended no lower, to within 4 meV, so r²SCAN then relaxed the other. Longer repeats and other packings weren't searched, so it needn't be the lowest form, and a real film might reconstruct or break up. r²SCAN's relaxation has 0.1 eV of smearing, and k-points that span 40 Å or more. With those it also tried a start with parallel moments and one with mixed signs. No moment of 0.1 μB stayed that lowers the cell by 3 meV, so the final runs start with no spin.", "tests": "Our sums gave free electrons' exact conductance within 1% in one, two and three dimensions, but they can miscount at a node or a small gap, usually upwards, unless the mesh there is very fine. Several metals' bulk conductances are within about 1% of those that a second code, our DFT code, gave by another method, and CoSi's and CuAl2's within 3%. A finer mesh moved most tested bulks' by at most about 1%. In seven films, of Cu, Ru, Mo, NiAl, MoP, CoSi and NbAs, a cutoff of 600 eV, 5 Å more vacuum, denser k-points or a finer mesh for the bands moved r²SCAN's conductance by at most 1.1%, its excess energy by 0.4% and its work function by 0.03 eV (0.7%). ", "lab_check": "The conductance hasn't been checked against measurements. The work functions missed our check, on 24 clean faces of ten elements, in films of 1.5 nm or more, against Derry, Kern and Worth's recommended values (as arXiv:1902.07811 quotes them). On average r²SCAN's were 0.28 eV (5.9%) off, PBEsol's 0.20 eV (4.2%) and RPBE's 0.41 eV (8.7%), mostly too low, where our mark was 5%. Their changes between faces were 38 to 43% off, against a mark of 35%, though about 89% had the right sign.", "doubts": ["Some of these results are doubtful; see the notes after them."], "results": {"r²SCAN": {"ballistic_conductance_along": {"[2-1-10]": {"in_quanta_of_2e2_over_h_per_nm_of_width": 3.5, "per_area_of_the_cross_section_per_fOhm_m2": 0.579, "the_bulk's_per_fOhm_m2": 0.703, "over_the_bulk's": 0.823, "quanta_with_the_chemical_potential_shifted_by_eV": {"-0.2": 2.64, "-0.1": 3.0, "+0.1": 3.99, "+0.2": 4.37}, "conductivity_over_the_bulk's_if_all_states_had_one_lifetime": 0.485}, "[11-2-3]": {"in_quanta_of_2e2_over_h_per_nm_of_width": 4.64, "per_area_of_the_cross_section_per_fOhm_m2": 0.769, "the_bulk's_per_fOhm_m2": 0.868, "over_the_bulk's": 0.886, "quanta_with_the_chemical_potential_shifted_by_eV": {"-0.2": 2.19, "-0.1": 2.97, "+0.1": 6.29, "+0.2": 6.66}, "conductivity_over_the_bulk's_if_all_states_had_one_lifetime": 0.465}}, "density_of_states_at_the_chemical_potential_per_eV_and_atom_of_the_conductor": 0.632, "the_bulk's_density_of_states": 0.38, "work_function_eV": 3.67, "excess_energy_eV_per_atom": 0.706, "excess_energy_per_nominal_surface_J_m2": 1.98}, "PBEsol": {"lengths_scaled_by": 0.9957, "ballistic_conductance_along": {"[2-1-10]": {"in_quanta_of_2e2_over_h_per_nm_of_width": 3.29, "per_area_of_the_cross_section_per_fOhm_m2": 0.548, "the_bulk's_per_fOhm_m2": 0.692, "over_the_bulk's": 0.792, "quanta_with_the_chemical_potential_shifted_by_eV": {"-0.2": 2.73, "-0.1": 2.97, "+0.1": 4.2, "+0.2": 4.7}, "conductivity_over_the_bulk's_if_all_states_had_one_lifetime": 0.456}, "[11-2-3]": {"in_quanta_of_2e2_over_h_per_nm_of_width": 4.13, "per_area_of_the_cross_section_per_fOhm_m2": 0.686, "the_bulk's_per_fOhm_m2": 0.853, "over_the_bulk's": 0.805, "quanta_with_the_chemical_potential_shifted_by_eV": {"-0.2": 2.39, "-0.1": 2.97, "+0.1": 6.26, "+0.2": 6.88}, "conductivity_over_the_bulk's_if_all_states_had_one_lifetime": 0.405}}, "density_of_states_at_the_chemical_potential_per_eV_and_atom_of_the_conductor": 0.581, "the_bulk's_density_of_states": 0.377, "work_function_eV": 3.82, "excess_energy_eV_per_atom": 0.768, "excess_energy_per_nominal_surface_J_m2": 2.17}, "RPBE": {"lengths_scaled_by": 1.009, "ballistic_conductance_along": {"[2-1-10]": {"in_quanta_of_2e2_over_h_per_nm_of_width": 3.39, "per_area_of_the_cross_section_per_fOhm_m2": 0.556, "the_bulk's_per_fOhm_m2": 0.679, "over_the_bulk's": 0.818, "quanta_with_the_chemical_potential_shifted_by_eV": {"-0.2": 2.6, "-0.1": 2.92, "+0.1": 4.05, "+0.2": 4.5}, "conductivity_over_the_bulk's_if_all_states_had_one_lifetime": 0.471}, "[11-2-3]": {"in_quanta_of_2e2_over_h_per_nm_of_width": 4.37, "per_area_of_the_cross_section_per_fOhm_m2": 0.718, "the_bulk's_per_fOhm_m2": 0.838, "over_the_bulk's": 0.856, "quanta_with_the_chemical_potential_shifted_by_eV": {"-0.2": 2.29, "-0.1": 2.94, "+0.1": 6.18, "+0.2": 6.68}, "conductivity_over_the_bulk's_if_all_states_had_one_lifetime": 0.443}}, "density_of_states_at_the_chemical_potential_per_eV_and_atom_of_the_conductor": 0.65, "the_bulk's_density_of_states": 0.4, "work_function_eV": 3.57, "excess_energy_eV_per_atom": 0.608, "excess_energy_per_nominal_surface_J_m2": 1.68}, "PBEsol+SOC": {"lengths_scaled_by": 0.9957, "ballistic_conductance_along": {"[2-1-10]": {"in_quanta_of_2e2_over_h_per_nm_of_width": 2.79, "per_area_of_the_cross_section_per_fOhm_m2": 0.463, "the_bulk's_per_fOhm_m2": 0.655, "over_the_bulk's": 0.708, "quanta_with_the_chemical_potential_shifted_by_eV": {"-0.2": 2.63, "-0.1": 2.52, "+0.1": 3.85, "+0.2": 4.38}, "conductivity_over_the_bulk's_if_all_states_had_one_lifetime": 0.386}, "[11-2-3]": {"in_quanta_of_2e2_over_h_per_nm_of_width": 3.13, "per_area_of_the_cross_section_per_fOhm_m2": 0.521, "the_bulk's_per_fOhm_m2": 0.804, "over_the_bulk's": 0.648, "quanta_with_the_chemical_potential_shifted_by_eV": {"-0.2": 2.18, "-0.1": 2.44, "+0.1": 5.42, "+0.2": 5.98}, "conductivity_over_the_bulk's_if_all_states_had_one_lifetime": 0.296}}, "density_of_states_at_the_chemical_potential_per_eV_and_atom_of_the_conductor": 0.503, "the_bulk's_density_of_states": 0.367}}, "agreement_on_the_conductance_per_area": {"[2-1-10]": {"range_across_methods_as_percent_of_their_mean": 22, "it_is": "below the bulk's in every method"}, "[11-2-3]": {"range_across_methods_as_percent_of_their_mean": 37, "it_is": "below the bulk's in every method"}}, "inside_the_film": {"about": "In r²SCAN. The shares of the conductance along [2-1-10] weigh each state by its projections on the atoms' spheres, which favour d orbitals.", "layers": 6, "spacings_of_the_top_layers_in_the_bulk_and_here_A": [[0.177, -0.083], [0.177, 0.314], [1.985, 1.938]], "percent_of_the_conductance_by_layer_from_the_top": [["Ta", 26.3], ["N", 2.7], ["Ta", 21.0], ["Ta", 21.0], ["N", 2.7], ["Ta", 26.3]]}, "structure_in_r²SCAN": {"repeat_A": [[3.0754, 0.0, 0.0], [1.5377, 5.5731, 0.0]], "currents'_directions": {"[2-1-10]": [1.0, 0.0, 0.0], "[11-2-3]": [0.266, 0.964, 0.0]}, "atoms_A": [["Ta", 4.613, -1.615, 7.65], ["N", 3.075, -0.109, 7.567], ["Ta", 4.613, 1.379, 7.881], ["Ta", 3.075, -0.106, 9.819], ["N", 4.613, 1.382, 10.133], ["Ta", 1.538, -2.686, 10.05]]}, "notes_on_the_results": {"doubts": ["In PBEsol and PBEsol+SOC the conductance changes by over half within 0.1 eV of the chemical potential, so a small error in the levels would move it much."]}, "run_times": ["r²SCAN relaxation of a bulk crystal, in VASP, 2 runs (3 atoms): 51 to 266 s each on 16 vCPUs (AMD EPYC).", "r²SCAN bands of a bulk crystal, in VASP (3 atoms): 279 s on 32 vCPUs (Intel Xeon).", "PBEsol relaxation of a bulk crystal, in VASP, 2 runs (3 atoms): 14 to 103 s each on 16 vCPUs (AMD EPYC).", "PBEsol bands of a bulk crystal, in VASP (3 atoms): 78 s on 32 vCPUs (AMD EPYC).", "RPBE relaxation of a bulk crystal, in VASP, 2 runs (3 atoms): 65 to 81 s each on 16 vCPUs (AMD EPYC).", "RPBE bands of a bulk crystal, in VASP (3 atoms): 139 s on 32 vCPUs (AMD EPYC).", "PBEsol bands with spin–orbit coupling of a bulk crystal, in VASP (3 atoms): 361 s on 32 vCPUs (Intel Xeon).", "PBEsol relaxation of a film, in VASP, 2 runs (6 atoms): 166 to 280 s each on 16 vCPUs (AMD EPYC, Intel Xeon).", "r²SCAN relaxation of a film, in VASP (6 atoms): 250 s on 16 vCPUs (AMD EPYC).", "r²SCAN single point of a film, in VASP, 2 runs (6 atoms): 252 to 400 s each on 16 vCPUs (AMD EPYC).", "r²SCAN bands of a film, in VASP (6 atoms): 2,118 s on 16 vCPUs (AMD EPYC).", "r²SCAN single point of a bulk crystal, in VASP (3 atoms): 471 s on 16 vCPUs (Intel Xeon).", "PBEsol bands of a film, in VASP (6 atoms): 897 s on 16 vCPUs (AMD EPYC).", "PBEsol single point of a bulk crystal, in VASP (3 atoms): 222 s on 16 vCPUs (AMD EPYC).", "RPBE bands of a film, in VASP (6 atoms): 579 s on 16 vCPUs (AMD EPYC).", "RPBE single point of a bulk crystal, in VASP (3 atoms): 357 s on 16 vCPUs (AMD EPYC).", "PBEsol bands with spin–orbit coupling of a film, in VASP (6 atoms): 2,691 s on 16 vCPUs (Intel Xeon)."]}